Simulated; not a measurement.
{"formula": "SrAg2BS4", "space_group": "I-42m", "property": "orbital make-up of the electronic states", "method": {"name": "r²SCAN, with Löwdin's projections of the states", "program": "our DFT code", "known_error": "In our tests on 61 crystals, our DFT code and VASP agreed within 0.05 eV on a centre and 1 point on a share nine times in ten, but another choice of orbitals often changes a share by 10 to 60% of itself, and typically moves a centre by 0.1 eV, or by 0.3 for an early metal's d and 0.7 for a metal's p."}, "notes": ["Our DFT code projects the states on free atoms' orbitals, made orthogonal by Löwdin's method, and our own script averages over energy, so counts and shares are approximate.", "A shell's centre is the mean energy of the middle 80% of its filled states, over all its element's atoms, and its marks are the means around their 10% and 90% points. Its count includes its share of the bonds, so a formally empty shell has one too.", "Energies are from the Fermi level, and states are counted down to −12 eV, or −17 for B 2p and S 3p. A shell may have gaps between its marks, so its centre is a mean and needn't be a level. Weight in a distant band can pull a mark far out, and the centre too.", "Densities of states are of both spins, and are converged to about 5%, except beside narrow peaks and in dips. Those at the Fermi level are averaged over about 0.1 eV, so beside a steep edge they take in its tail.", "The rest of the states lies in shells that aren't named, such as most elements' outer s, or in no orbital, as between the atoms. Most metals' empty p shells aren't projected on, so their neighbours' counts and shares take in part of that weight.", "The empty d shell of Sr is projected on for the shares, and not for the counts.", "The d shell of Sr is wide enough to take in part of the neighbours' states, so its weight at the Fermi level can be too high."], "structure": {"cell": {"a": 6.524, "c": 7.339}, "sites": [["Ag", "4d", 0, 0.5, 0.25], ["Sr", "2a", 0, 0, 0], ["B", "2b", 0, 0, 0.5], ["S", "8i", 0.1756, 0.1756, 0.3569]], "relaxed_in": "r²SCAN", "starting_structure": "a calculated one from the Alexandria database"}, "values": {"filled_shells": {"Ag 4d": {"electrons_per_atom": 9.7, "centre_eV": -3.97, "lower_mark_eV": -5.2, "upper_mark_eV": -2.2}, "B 2p": {"electrons_per_atom": 2.3, "centre_eV": null, "lower_mark_eV": null, "upper_mark_eV": -2.9}, "S 3p": {"electrons_per_atom": 4.7, "centre_eV": -3.12, "lower_mark_eV": -6.1, "upper_mark_eV": -0.8}}, "states_at_the_fermi_level_per_eV_per_atom": 0.38, "mean_states_per_eV_per_atom_in_ranges_from_the_fermi_level": {"−1.5 to 0 eV": 0.49, "−0.3 to 0 eV": 0.36, "0 to 0.3 eV": 0.27, "0 to 1.5 eV": 0.085}, "shares_at_the_fermi_level_percent": {"S 3p": 69, "Ag 4d": 23, "Sr 4d": 2, "B 2p": 1, "the rest": 5}, "states_at_the_fermi_level_per_eV_per_atom_of_its_element": {"Ag 4d": 0.35, "Sr 4d": 0.061, "B 2p": 0.039, "S 3p": 0.52}}, "ground_state": {"method": "r²SCAN", "program": "our DFT code", "energy_above_hull_meV_per_atom": 3, "magnetic_order": "none"}, "notes_on_the_results": {"notes": ["Part of B 2p lies far down, among the s bands, which pull its lower mark down to −13.1 eV, and can pull its centre too, which comes out at −7.34 eV, so neither is given as a value.", "Within 1.5 eV of the Fermi level the density of states, per eV and atom and averaged over about 0.1 eV, is highest (0.77) at the lower end of that range. Within 1.5 eV of the Fermi level it is lowest (0.000) at the upper end of that range."]}, "run_times": {"this_property": ["Our DFT code, r²SCAN single point with density of states, 2 runs (8 atoms, 8×8×8 k-mesh, 14×14×14 k-mesh for the density of states): 17 to 24 s each on 16 vCPUs (AMD EPYC).", "Of these, the runs added for the analysis of the shells (methods run: r²SCAN) used 4.5 vCPU-minutes.", "Of these, the runs added for the analysis of the Fermi level (methods run: r²SCAN) used 6.4 vCPU-minutes.", "A calculation may also rest on runs that weren't added for it."]}}